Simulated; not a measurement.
{"formula": "ScNi15Al4", "space_group": "P4/mmm", "property": "electric field gradients and quadrupole couplings", "method": {"name": "r²SCAN", "program": "our DFT code", "known_error": "In our tests on 74 crystals, none a known magnet or with a U, 83 quadrupole couplings lay typically 10% from the measured ones, but small ones can be far off, and in four salts with nearly degenerate d orbitals Fe's Mössbauer splittings were mostly 1.6 to 3 times too large."}, "notes": ["The gradients are for atoms at rest. Vzz is the tensor's principal value of largest size. A coupling is the size of eQVzz/h, for the isotope's tabulated quadrupole moment Q (Stone, IAEA, INDC(NDS)-0833, 2021). A site's number counts its element's sites in the structure's order.", "The gradients are those of the magnetic state, whose order, uneven filling of the orbitals or slight distortion can give a site a gradient or an asymmetry that the structure's symmetry forbids. Where it makes a site's atoms differ, the largest is given. An NQR line leaves out the hyperfine field of that order, which would split it."], "caution": "Some of these results are doubtful; see the notes after them.", "values": {"sites": {"Sc": {"Vzz_1e21_V_per_m2": 0.16, "asymmetry": 0.0, "isotope": "45Sc", "quadrupole_coupling_size_MHz": 0.874, "highest_NQR_line_MHz": 0.187}, "Ni1": {"Vzz_1e21_V_per_m2": -4.13, "asymmetry": 0.0, "isotope": "61Ni", "quadrupole_coupling_size_MHz": 16.2, "highest_NQR_line_MHz": 8.09}, "Ni2": {"Vzz_1e21_V_per_m2": -1.66, "asymmetry": 0.32, "isotope": "61Ni", "quadrupole_coupling_size_MHz": 6.49, "highest_NQR_line_MHz": 3.3}, "Ni3": {"Vzz_1e21_V_per_m2": -0.67, "asymmetry": 0.0, "isotope": "61Ni", "quadrupole_coupling_size_MHz": 2.62, "highest_NQR_line_MHz": 1.31}, "Ni4": {"Vzz_1e21_V_per_m2": -1.43, "asymmetry": 0.0, "isotope": "61Ni", "quadrupole_coupling_size_MHz": 5.62, "highest_NQR_line_MHz": 2.81}, "Ni5": {"Vzz_1e21_V_per_m2": -1.16, "asymmetry": 0.93, "isotope": "61Ni", "quadrupole_coupling_size_MHz": 4.56, "highest_NQR_line_MHz": 2.59}, "Ni6": {"Vzz_1e21_V_per_m2": -1.6, "asymmetry": 0.49, "isotope": "61Ni", "quadrupole_coupling_size_MHz": 6.26, "highest_NQR_line_MHz": 3.25}, "Al1": {"Vzz_1e21_V_per_m2": -0.12, "asymmetry": 0.0, "Vzz_axis": "along c", "isotope": "27Al", "quadrupole_coupling_size_MHz": 0.438, "highest_NQR_line_MHz": 0.131}, "Al2": {"Vzz_1e21_V_per_m2": 0.05, "asymmetry": 0.0, "Vzz_axis": "along c", "isotope": "27Al", "quadrupole_coupling_size_MHz": 0.177, "highest_NQR_line_MHz": 0.053}}}, "structure": {"cell": {"a": 3.566, "c": 17.681}, "sites": [["Sc", "1a", 0, 0, 0], ["Ni", "1c", 0.5, 0.5, 0], ["Ni", "2e", 0, 0.5, 0.5], ["Ni", "2h", 0.5, 0.5, 0.2051], ["Ni", "2h", 0.5, 0.5, 0.4016], ["Ni", "4i", 0, 0.5, 0.108], ["Ni", "4i", 0, 0.5, 0.303], ["Al", "2g", 0, 0, 0.2053], ["Al", "2g", 0, 0, 0.4016]], "relaxed_in": "r²SCAN", "starting_structure": "a calculated one from the Alexandria database"}, "ground_state": {"method": "r²SCAN", "program": "our DFT code", "energy_above_hull_meV_per_atom": 8, "magnetic_order": "ferromagnetic", "kind_of_order_is_decided_in_this_method": false}, "notes_on_the_results": {"notes": ["By Löwdin's projections, Al1's p orbital along the axis of Vzz holds 0.87 electrons, and the two across it 0.85 each on average; Al2's p orbital along the axis of Vzz holds 0.83 electrons, and the two across it 0.85 each on average. These counts move charge from anions to cations, so they compare only between sites with like neighbours, and to about 0.03 electron. In our tests an imbalance of under 0.2 electron followed the gradient poorly.", "The gradient at Ni1, Ni2, Ni3, Ni4, Ni5 and Ni6 is less sure than the known error says. In our repeats of gradients over 0.3 × 10²¹ V/m² that passed our other checks, our DFT code's and VASP's sizes differed by over a quarter at 17 of 48 sites of Ni and 12 of 44 of Ir, against 4% of all others.", "At Sc, Ni1, Ni2, Ni3, Ni4, Ni5 and Ni6, a coarser mesh of k-points may change the gradient by up to a quarter, or by 0.04 × 10²¹ V/m² where it is small.", "Where the asymmetry is near 1, Vzz's sign and axis say little.", "The remaining notes are on the crystal's structure and ground state.", "The magnetic order is undecided, since the lowest states are too close to rank with confidence. DFT often gives a metal weak moments that the real one lacks, so this one's may not be real."]}, "run_times": {"this_property": ["Our DFT code, r²SCAN single point with electric field gradients, 2 runs (20 atoms, spin-polarised): 1.9 min (392 k-points) and 2.6 min (900 k-points) on 16 vCPUs (Intel Xeon).", "Our DFT code, r²SCAN single point (20 atoms, 968 k-points, spin-polarised): 7.6 min on 16 vCPUs (Intel Xeon).", "Together these used 3.2 vCPU-hours."]}}